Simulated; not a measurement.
{"formula": "Y5ScN6", "space_group": "C2/m", "property": "point defect", "of": {"defect": "Mg on Y's site", "site": ["Y", "4g", 0, 0.335, 0]}, "method": {"name": "HSE06 supercell at one k-point, with the atoms held where r²SCAN left them after a search in PBEsol, and corrected for its size", "program": "VASP 6.6.1, with our DFT code for the band gap and the permittivities, and pydefect 0.10.1 for the correction"}, "notes": ["Charges from +1 to −1 were calculated, in a supercell of 60 atoms whose images lie 9.7 Å apart. There, at one mean-value k-point, away from Γ, VASP relaxed twelve defect structures with PBEsol, and then, with r²SCAN, the best at each charge that the defect held. A relaxation stops, often at its first step in the second functional, once it is predicted to gain under 4 meV more in the first or 8 meV in the second, and that gain is counted. One that runs out of steps may have up to 50 meV left. The size correction (after Kumagai and Oba) uses a static permittivity of 94 to 135 by axis. Of three sites it is on the one that is lowest at a charge of −1, by 0.05 and 0.09 eV in PBEsol. Its other charges were started only there, and on another site its levels may differ.", "Only the nearest neighbours are listed, so longer bonds may be left out.", "A shallow level's depth isn't the hybrid's own, since the model takes its mass and permittivity from the study in r²SCAN."], "caution": "Some of these results are doubtful; see the notes after them.", "values": {"host_band_gap_eV": 1.07, "stable_charges": [0, -1], "transition_levels": [{"charges": "0/-1", "above_valence_band_eV": 0.0, "below_conduction_band_eV": 1.07, "kind": "shallow acceptor"}]}, "structure": {"cell": {"a": 5.923, "b": 10.26, "c": 5.92, "beta": 109.47}, "sites": [["Y", "2a", 0, 0, 0], ["Y", "4g", 0, 0.335, 0], ["Y", "4h", 0, 0.1669, 0.5], ["Sc", "2d", 0, 0.5, 0.5], ["N", "4i", 0.2568, 0, 0.7452], ["N", "8j", 0.2443, 0.3375, 0.7455]], "relaxed_in": "r²SCAN", "starting_structure": "a calculated one from the Alexandria database"}, "ground_state": {"method": "r²SCAN", "program": "our DFT code", "energy_above_hull_meV_per_atom": 35, "magnetic_order": "none"}, "notes_on_the_results": {"notes": ["VASP then ran HSE06 on two of the defect's structures and on the perfect cell, with the atoms held. Those are the states that were stable in r²SCAN or might become so, and the hybrid hasn't tested any other charge. The valence-band top is the perfect cell's highest level, moved by r²SCAN's step from its k-point to the true top, and the gap of 1.1 eV is HSE06's by our DFT code.", "As the Fermi level rises through the gap, the defect's charge goes from 0 to −1. (0/−1) is shallow: no deeper state of its hole was found, and a hydrogen-like model with a calculated band mass of 0.53 free-electron masses binds it by under 0.01 eV. No positive state was found to be stable in the gap.", "Counting from the valence-band top, the study from r²SCAN's energies, in the same gap, has (0/−1) shallow, under 0.01 eV from the valence-band top by a hydrogen-like model.", "At a charge of −1, it has 6 N at 2.30 to 2.70 Å, where Y had 6 N at 2.40 to 2.49 Å.", "In HSE06 some of the charge is in a band at a charge of 0, so that state is left out.", "These further numbers aren't settled. A state at a charge of 0 isn't counted, since some of the charge is in a band. If it is counted, then by HSE06's own states, at 0 and −1, (0/−1) lies 0.16 eV inside the valence band. The energy of so spread a hole depends on the cell. At its one k-point, the perfect crystal's highest filled level lies 0.39 eV below the valence-band top, and the hole gains up to 0.15 eV by exchange with itself.", "The remaining notes are on the crystal's structure and ground state.", "At its size, the gap in r²SCAN is typically 20 to 40% too narrow, by our tests, and can be under half the real one."], "on_the_method": {"known_error": "Only two deep acceptors' levels were checked, which were 0.06 and 0.13 eV deeper than measured."}}, "run_times": {"this_property": ["Our DFT code, r²SCAN single point (12 atoms, 4×4×4 k-mesh): 7 s on 4 vCPUs (AMD EPYC).", "Our DFT code, HSE06 single point with band energies (12 atoms, 100 k-points, bands at 5 k-points): 63 s on 16 vCPUs (AMD EPYC).", "Our DFT code, r²SCAN single point with band energies (12 atoms, 5×5×5 k-mesh, bands at 4 k-points): 13 s on 4 vCPUs (AMD EPYC).", "Our DFT code, r²SCAN DFPT Γ-point phonons, permittivity and Born charges with their ground state (12 atoms, 135 k-points, 525-point k-mesh for the density and further k-points of its own for the field's response): 1.7 min on 16 vCPUs (AMD EPYC).", "pydefect, finite-size charge corrections, 13 runs: 2 to 3 s each on 4 vCPUs (Intel Xeon), summing to 27 s.", "Its runs, timed or not, include those on the perfect crystal, and the semilocal search for the defect's structures."]}}